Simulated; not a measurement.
{"formula": "Cs4CaMg3F12", "space_group": "R-3m", "property": "electronic permittivity and Born charges", "method": {"name": "HSE06 perturbation theory, with the ions held, on the structure from r²SCAN", "program": "dft", "known_error": "In our tests of HSE06 on 19 crystals without moments, the electronic permittivity was typically 2% from the measured one, and at worst 35% too low."}, "notes": ["The indices and the reflectance, at normal incidence, hold well below the gap and above the vibrations, and the polarisability is by Clausius and Mossotti's relation. A single permittivity is a mean over directions, and the single index and the reflectance follow from the mean electronic permittivity. The principal indices are listed lowest first, and the birefringence is their spread.", "Tensors have x along a and y in the plane of a and b, and a Born tensor is that of the atom at its site's listed position, with a row for each direction of the field. An element's sites are numbered in the structure's order.", "The structure's stability wasn't tested in HSE06.", "The remaining notes are on the crystal's structure and ground state.", "The gap of a halide in r²SCAN is typically 25 to 35% too narrow, by our tests."], "values": {"electronic_permittivity": 2.18, "refractive_index": 1.48, "principal_refractive_indices": [1.47, 1.478, 1.478], "birefringence": 0.007, "reflectance_below_the_gap": 0.037, "electronic_polarisability_Å3_per_formula_unit": 22.6, "electronic_permittivity_tensor": [[2.18, 0, 0], [0, 2.18, 0], [0, 0, 2.16]], "born_charges_e": [{"site": "Cs1", "mean": 1.34, "tensor": [[1.38, 0, 0], [0, 1.38, 0], [0, 0, 1.26]]}, {"site": "Cs2", "mean": 1.34, "tensor": [[1.35, 0, 0], [0, 1.35, 0], [0, 0, 1.33]]}, {"site": "Ca", "mean": 2.38, "tensor": [[2.41, 0, 0], [0, 2.41, 0], [0, 0, 2.32]]}, {"site": "Mg1", "mean": 2.0, "tensor": [[1.96, 0, 0], [0, 1.96, 0], [0, 0, 2.08]]}, {"site": "Mg2", "mean": 2.07, "tensor": [[2.06, 0, 0], [0, 2.06, 0], [0, 0, 2.11]]}, {"site": "F1", "mean": -1.14, "tensor": [[-1.15, 0.04, 0.02], [0.04, -1.1, -0.01], [0.01, -0.01, -1.16]]}, {"site": "F2", "mean": -1.18, "tensor": [[-1.25, 0.08, -0.14], [0.08, -1.15, 0.08], [-0.14, 0.08, -1.13]]}]}, "structure": {"cell": {"a": 6.236, "c": 29.892}, "sites": [["Cs", "6c", 0, 0, 0.1313], ["Cs", "6c", 0, 0, 0.2835], ["Ca", "3a", 0, 0, 0], ["Mg", "3b", 0, 0, 0.5], ["Mg", "6c", 0, 0, 0.409], ["F", "18h", 0.1383, 0.8617, 0.4565], ["F", "18h", 0.1573, 0.8427, 0.6246]], "relaxed_in": "r²SCAN", "starting_structure": "a measured one from the Crystallography Open Database"}, "ground_state": {"method": "r²SCAN", "program": "dft", "energy_above_hull_meV_per_atom": 0, "magnetic_order": "none"}, "run_times": {"this_property": ["HSE06 single point (20 atoms, 16 k-points): 13 s on 16 vCPUs (AMD EPYC).", "HSE06 DFPT permittivity and Born charges with their ground state (20 atoms, 16 k-points, further k-points of its own for the field's response): 77 s on 16 vCPUs (AMD EPYC).", "Together these used 24 vCPU-minutes."]}}